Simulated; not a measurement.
{"formula": "Cs2NaTi3F12", "space_group": "R-3m", "property": "electric field gradients and quadrupole couplings", "method": {"name": "r²SCAN+U (U = 1.4 eV on Ti)", "program": "dft", "known_error": "In our tests on 74 crystals, none a known magnet or with a U, 83 quadrupole couplings lay typically 10% from the measured ones, but small ones can be far off, and in four salts with nearly degenerate d orbitals Fe's Mössbauer splittings were mostly 1.6 to 3 times too large."}, "notes": ["The gradients are for atoms at rest. Vzz is the tensor's principal value of largest size. A coupling is the size of eQVzz/h, for the isotope's tabulated quadrupole moment Q (Stone, IAEA, INDC(NDS)-0833, 2021). A site's number counts its element's sites in the structure's order.", "The gradients are those of the magnetic state, whose order, uneven filling of the orbitals or slight distortion can give a site a gradient or an asymmetry that the structure's symmetry forbids. Where it makes a site's atoms differ, the largest is given. An NQR line leaves out the hyperfine field of that order, which would split it.", "The remaining notes are on the crystal's structure and ground state.", "In our tests on five chlorides and bromides, the gap in r²SCAN with a U was up to 1.5 eV too narrow. We have tested no fluoride, whose gap may be several eV too narrow.", "r²SCAN+U can choose the wrong magnetic order, or give one to a crystal that really has none.", "A U can give moments to a compound with one d electron that really has none, as it does the metal SrVO₃, and VO₂, whose ions really pair."], "caution": "The crystal's structure or ground state is in some doubt; see the notes after the results.", "values": {"sites": {"Cs": {"Vzz_1e21_V_per_m2": 0.23, "asymmetry": 0.0, "isotope": "133Cs", "quadrupole_coupling_size_MHz": 0.019, "highest_NQR_line_MHz": 0.004}, "Na": {"Vzz_1e21_V_per_m2": 0.77, "asymmetry": 0.0, "Vzz_axis": "along c", "isotope": "23Na", "quadrupole_coupling_size_MHz": 1.93, "highest_NQR_line_MHz": 0.966}, "Ti": {"Vzz_1e21_V_per_m2": 2.89, "asymmetry": 0.29, "isotope": "49Ti", "quadrupole_coupling_size_MHz": 17.2, "highest_NQR_line_MHz": 3.66}, "F1": {"Vzz_1e21_V_per_m2": 6.21, "asymmetry": 0.22}, "F2": {"Vzz_1e21_V_per_m2": 2.65, "asymmetry": 0.44}}}, "structure": {"cell": {"a": 7.615, "c": 18.236}, "sites": [["Cs", "6c", 0, 0, 0.3799], ["Na", "3a", 0, 0, 0], ["Ti", "9d", 0.5, 0, 0.5], ["F", "18h", 0.1317, 0.8683, 0.178], ["F", "18h", 0.1493, 0.8507, 0.9364]], "relaxed_in": "r²SCAN+U (U = 1.4 eV on Ti)", "starting_structure": "a calculated one from the Alexandria database"}, "ground_state": {"method": "r²SCAN+U", "program": "dft", "energy_above_hull_meV_per_atom": 0, "magnetic_order": "ferromagnetic", "kind_of_order_is_decided_in_this_method": false}, "notes_on_the_results": {"notes": ["The remaining notes are on the crystal's structure and ground state.", "The magnetic order is undecided, since the lowest states are too close to rank with confidence.", "The electrons with a U may settle in several states, and this is the lowest that a search found in this cell."]}, "run_times": {"this_property": ["r²SCAN+U single point with electric field gradients (18 atoms, 128 k-points, spin-polarised): 29 s on 16 vCPUs (Intel Xeon)."]}}